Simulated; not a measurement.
{"material": "amorphous SiO₂/largely crystalline HfO₂ with an oxide layer of 75% U and 25% Yb", "family": "dipole layers between amorphous silica and largely crystalline hafnia", "design": {"dopant": "U", "codopant": "Yb", "share": 25}, "added_cations_1e14_per_cm2": {"U": 5.44, "Yb": 1.81}, "method": "Learned potentials made this structure. NEP89 quenched the two films, and PET-MAD relaxed them, and then, with every mass set to 25 u, melted the middle of the stack at 5000 K, held it at 3200 K for 4.5 ps, cooled it to 1400 K in 9 ps and then to 100 K, and relaxed it. r²SCAN in VASP at 420 eV (PAW, Γ point, dipole correction) then relaxed it for up to 12 steps, towards 0.12 eV/Å. Atoms tagged 0 stayed where the potentials put them, and those tagged 2 moved as one body. A threshold shift is the vacuum step of a blank, which is the same stack with a layer of HfO₂, less this stack's. The learned potential is poor for open 4f shells, so it melted Lu in place of Yb, and only the DFT relaxation tells the two apart. There Yb is trivalent, with its 4f electrons held in the core, so their levels are left out of the gap. Our DFT code has no PAW file of Eu, Gd or Yb with 4f in the core, so VASP calculated these cells. The undoped ones are our DFT code's.", "check_against_measurements": "This method missed its check: for six elements, differences between mean shifts were 0.32 V off, where 0.25 was allowed and predicting no change gives 0.44. That supports a large change's direction, and not its size. The other quantities are unchecked. No measured shift was compared for U. No measured shift was compared for Yb.", "limits": "There is no silicon channel, gate metal or fixed charge, and the layer was put at the interface by hand. The potentials have no explicit long-range electrostatics. PET-MAD's energies favour large dipoles more than r²SCAN's do, so it probably exaggerates differences between layers. The slab's free faces can set its gap. The melt's height is fixed by an assumed volume for each oxide, which the added thickness mostly repeats.", "note": "This is one small glass. Its step scatters from glass to glass by 0.6 to 1.2 V, depending on the layer, so only the mean of many is a prediction. A state's shares are of its weight inside VASP's PAW spheres, and another division would give other shares.", "zero_of_the_shifts": "The blank only adds HfO₂ to HfO₂, which should shift nothing, yet its vacuum step lies 0.26 ± 0.05 V from that of the stack with no layer, for an unknown cause. So the zero of these shifts is unsure by about that much, and those from the blank were mostly more negative than the measured ones. This layer's mean shift is negative from the blank and positive from the stack with no layer, so the calculation doesn't show which way it moves a threshold.", "threshold_shift_of_all_cells_V": {"mean": -0.079, "standard_error": 0.065, "cells": 127, "mean_from_the_stack_with_no_layer": 0.186}, "r2SCAN": {"vacuum_step_hafnia_less_silica_eV": -1.219, "slab_gap_eV": 1.065, "highest_filled_state_shares": {"Si": 0.0, "O": 0.92, "Hf": 0.08, "U": 0.0, "Yb": 0.0}, "lowest_empty_state_shares": {"Si": 0.0, "O": 0.03, "Hf": 0.0, "U": 0.97, "Yb": 0.0}, "threshold_shift_V": -0.622, "largest_force_left_eV_per_angstrom": 0.346, "dopants": {"U": {"effective_coordination_number": 5.25, "oxygen_bond_angstrom": 2.06, "share_of_its_oxygens_on_Si": 0.32, "share_of_its_oxygens_on_Hf": 0.52}, "Yb": {"effective_coordination_number": 5.13, "oxygen_bond_angstrom": 2.202, "share_of_its_oxygens_on_Si": 0.5, "share_of_its_oxygens_on_Hf": 0.2}}, "Si_O_Si_bridges": 40, "oxygens_on_one_Si": 16, "O_O_bonds": 0}, "structure_from_the_learned_potentials": {"cell_angstrom": [10.5, 10.5, 30.0], "elements": "Si O O O O Si Si O O O Si O Si O O Si Si O Si Si O O O O O O O Si O O Si O O O O O O O Si O Si Si O O Si O Si O O O O Si O O O O Si O O O Si O O Si O O Si O O Si Si Si O O O O Hf O O Hf Hf O O O O O Hf O O O O O Hf O O O Hf O O O O O O Hf O O Hf Hf Hf O O O O O Hf O O Hf Hf Hf O O Hf O O Hf O O O O Hf Hf O O Hf O Hf O Hf Hf O Hf Hf O O O O O O O O U O O Yb O U U U O O O O U O O Yb O U O O O O", "tags": "11111010010010001101010101001101001111001001101010010010000111100101101111211121121112111212112221221111212212122111111222222121212211222212222211111111111111111111111111111", "positions_angstrom": [[3.771, 2.807, 11.446], [5.052, 7.134, 11.797], [3.366, 8.981, 10.674], [0.652, 8.494, 11.224], [6.317, 4.014, 15.99], [1.683, 9.349, 5.882], [9.16, 6.868, 9.598], [3.358, 4.165, 8.478], [4.925, 0.256, 5.639], [8.472, 8.062, 10.384], [9.61, 0.079, 6.066], [5.833, 0.377, 8.106], [0.17, 4.672, 13.878], [0.012, 7.313, 8.758], [5.95, 8.423, 5.31], [5.747, 9.278, 8.376], [8.744, 2.185, 9.951], [0.26, 4.133, 12.35], [7.364, 8.308, 6.154], [6.38, 10.28, 13.445], [2.105, 6.207, 7.725], [2.969, 6.433, 15.6], [8.967, 1.576, 5.888], [10.013, 3.216, 10.001], [4.511, 8.769, 7.431], [5.758, 8.867, 9.891], [7.072, 8.589, 7.737], [4.584, 9.181, 5.836], [9.102, 0.732, 10.52], [2.021, 9.928, 12.569], [1.116, 0.447, 8.187], [2.705, 2.3, 12.558], [8.209, 4.13, 6.578], [3.106, 8.949, 5.159], [7.489, 9.235, 13.933], [9.671, 4.401, 17.988], [7.616, 2.869, 10.952], [7.272, 1.01, 12.785], [8.014, 2.541, 6.81], [8.266, 6.064, 8.479], [4.521, 6.798, 15.305], [0.682, 6.831, 7.353], [0.907, 7.991, 6.275], [6.58, 3.589, 13.363], [4.875, 8.648, 11.205], [1.533, 2.036, 8.172], [6.703, 2.441, 12.208], [8.243, 2.182, 8.382], [1.492, 4.954, 10.064], [2.145, 10.183, 7.194], [6.48, 2.259, 6.402], [1.886, 9.565, 10.958], [10.131, 0.107, 7.624], [10.202, 5.732, 6.697], [6.922, 1.351, 19.05], [7.892, 6.78, 5.985], [8.597, 5.654, 6.929], [3.987, 2.076, 7.212], [8.492, 9.428, 5.746], [9.597, 5.763, 10.713], [0.096, 4.505, 10.771], [3.635, 6.388, 9.936], [5.201, 2.135, 11.732], [5.31, 1.259, 6.843], [0.48, 10.253, 5.188], [3.391, 2.208, 9.978], [3.064, 2.584, 8.41], [1.394, 10.465, 9.722], [5.439, 9.676, 12.28], [2.675, 5.5, 9.045], [3.846, 6.072, 11.532], [5.596, 4.14, 14.533], [1.678, 8.741, 15.311], [5.759, 6.515, 19.404], [1.978, 9.337, 23.028], [9.294, 2.829, 20.403], [5.302, 7.894, 20.826], [5.497, 9.463, 19.698], [8.976, 9.337, 23.026], [2.543, 2.389, 14.511], [1.953, 9.588, 20.342], [3.728, 9.011, 24.84], [2.095, 4.171, 19.858], [7.642, 8.441, 17.303], [0.271, 0.023, 21.192], [1.973, 1.364, 22.826], [1.946, 6.167, 20.594], [0.052, 5.386, 21.133], [3.906, 5.457, 21.172], [5.477, 4.085, 23.026], [7.193, 4.86, 21.176], [8.978, 4.089, 23.029], [5.399, 4.531, 20.22], [7.302, 0.357, 21.322], [3.726, 1.318, 24.78], [0.226, 6.57, 24.791], [3.728, 10.45, 23.31], [1.984, 6.443, 18.553], [7.227, 6.569, 24.786], [1.978, 4.088, 23.024], [6.354, 0.002, 16.769], [5.32, 6.669, 16.722], [3.661, 10.488, 21.235], [5.478, 0.732, 20.614], [0.23, 3.759, 24.839], [7.996, 2.071, 16.813], [5.476, 7.864, 24.416], [0.226, 10.452, 23.311], [8.2, 10.426, 17.742], [7.226, 3.759, 24.841], [10.474, 7.095, 16.495], [0.226, 9.012, 24.839], [8.974, 1.365, 22.829], [2.194, 0.861, 19.091], [2.925, 2.804, 18.85], [7.984, 6.272, 16.087], [4.722, 2.584, 20.246], [8.951, 4.665, 20.131], [9.057, 7.988, 20.75], [8.976, 7.865, 24.417], [8.978, 6.616, 22.832], [3.728, 6.568, 24.788], [5.476, 2.613, 24.416], [5.474, 1.364, 22.83], [0.226, 1.318, 24.782], [9.107, 0.942, 20.579], [7.225, 9.01, 24.84], [3.2, 7.938, 20.563], [5.474, 6.612, 22.832], [7.204, 8.018, 21.356], [8.977, 2.613, 24.415], [1.976, 7.866, 24.42], [10.045, 8.891, 13.587], [8.667, 6.634, 19.317], [0.227, 5.204, 23.317], [5.478, 9.335, 23.024], [3.728, 5.202, 23.315], [7.228, 1.318, 24.787], [0.977, 0.507, 17.379], [7.227, 5.201, 23.314], [1.976, 6.616, 22.835], [1.977, 2.614, 24.412], [7.228, 10.452, 23.313], [3.727, 3.76, 24.84], [2.652, 6.665, 12.489], [9.417, 4.212, 14.789], [9.868, 1.184, 18.406], [1.204, 9.214, 18.358], [4.596, 4.047, 18.301], [8.779, 9.59, 19.539], [3.616, 8.966, 17.375], [10.0, 3.18, 16.6], [5.19, 5.7, 14.287], [1.381, 3.972, 14.739], [8.866, 8.259, 15.424], [4.257, 3.234, 14.712], [4.49, 10.151, 16.139], [1.77, 7.579, 16.993], [1.298, 8.036, 13.316], [2.562, 0.708, 15.711], [1.536, 2.664, 17.344], [3.988, 4.452, 11.634], [0.018, 1.722, 15.567], [7.086, 6.484, 17.728], [5.299, 0.502, 14.457], [7.124, 4.293, 18.693], [9.035, 9.517, 11.668], [0.634, 7.935, 20.712], [6.188, 2.679, 17.579], [0.25, 6.305, 13.828], [4.634, 8.359, 14.868], [9.7, 9.917, 16.524], [4.444, 1.614, 17.422]]}, "structure_after_r2SCAN": {"cell_angstrom": [10.5, 10.5, 30.0], "elements": "Si O O O O Si Si O O O Si O Si O O Si Si O Si Si O O O O O O O Si O O Si O O O O O O O Si O Si Si O O Si O Si O O O O Si O O O O Si O O O Si O O Si O O Si O O Si Si Si O O O O Hf O O Hf Hf O O O O O Hf O O O O O Hf O O O Hf O O O O O O Hf O O Hf Hf Hf O O O O O Hf O O Hf Hf Hf O O Hf O O Hf O O O O Hf Hf O O Hf O Hf O Hf Hf O Hf Hf O O O O O O O O U O O Yb O U U U O O O O U O O Yb O U O O O O", "tags": "11111010010010001101010101001101001111001001101010010010000111100101101111211121121112111212112221221111212212122111111222222121212211222212222211111111111111111111111111111", "positions_angstrom": [[3.808, 2.75, 11.465], [5.135, 7.082, 11.752], [3.527, 8.977, 10.55], [1.022, 8.187, 11.084], [6.631, 3.998, 15.877], [1.683, 9.349, 5.882], [9.165, 6.878, 9.596], [3.358, 4.165, 8.478], [4.925, 0.256, 5.639], [8.565, 8.104, 10.415], [9.61, 0.079, 6.066], [5.833, 0.377, 8.106], [0.28, 4.707, 13.859], [0.012, 7.313, 8.758], [5.95, 8.423, 5.31], [5.747, 9.278, 8.376], [8.801, 2.2, 9.907], [0.325, 4.188, 12.335], [7.364, 8.308, 6.154], [6.483, 10.187, 13.384], [2.105, 6.207, 7.725], [3.277, 6.346, 15.567], [8.967, 1.576, 5.888], [10.057, 3.233, 9.988], [4.511, 8.769, 7.431], [5.906, 8.879, 9.9], [7.072, 8.589, 7.737], [4.584, 9.181, 5.836], [9.195, 0.758, 10.465], [2.09, 9.916, 12.414], [1.116, 0.447, 8.187], [2.825, 2.331, 12.691], [8.209, 4.13, 6.578], [3.106, 8.949, 5.159], [7.658, 9.164, 13.77], [9.964, 4.242, 17.814], [7.65, 2.855, 10.891], [7.355, 0.866, 12.586], [8.014, 2.541, 6.81], [8.266, 6.064, 8.479], [4.805, 6.738, 15.202], [0.682, 6.831, 7.353], [0.907, 7.991, 6.275], [6.675, 3.417, 13.31], [4.982, 8.598, 11.167], [1.533, 2.036, 8.172], [6.745, 2.335, 12.1], [8.243, 2.182, 8.382], [1.506, 4.989, 10.074], [2.145, 10.183, 7.194], [6.48, 2.259, 6.402], [2.037, 9.495, 10.822], [10.131, 0.107, 7.624], [10.202, 5.732, 6.697], [7.289, 1.216, 18.798], [7.892, 6.78, 5.985], [8.597, 5.654, 6.929], [3.987, 2.076, 7.212], [8.492, 9.428, 5.746], [9.581, 5.759, 10.709], [0.112, 4.53, 10.756], [3.68, 6.355, 9.926], [5.236, 2.021, 11.667], [5.31, 1.259, 6.843], [0.48, 10.253, 5.188], [3.35, 2.2, 10.0], [3.064, 2.584, 8.41], [1.395, 10.411, 9.696], [5.446, 9.606, 12.307], [2.675, 5.5, 9.045], [3.947, 5.991, 11.497], [5.766, 4.055, 14.487], [1.689, 8.546, 15.104], [6.143, 6.344, 19.187], [2.343, 9.216, 22.761], [9.627, 2.677, 20.105], [5.662, 7.749, 20.582], [5.85, 9.32, 19.456], [9.341, 9.216, 22.76], [2.655, 2.407, 14.656], [2.296, 9.446, 20.139], [4.093, 8.89, 24.574], [2.467, 4.008, 19.635], [8.073, 8.258, 17.168], [0.625, -0.096, 20.946], [2.338, 1.243, 22.56], [2.313, 6.023, 20.384], [0.431, 5.235, 20.882], [4.265, 5.328, 20.924], [5.842, 3.964, 22.76], [7.557, 4.707, 20.948], [9.343, 3.968, 22.763], [5.768, 4.392, 20.046], [7.633, 0.223, 21.072], [4.091, 1.197, 24.514], [0.591, 6.449, 24.524], [4.093, 10.329, 23.043], [2.291, 6.252, 18.371], [7.592, 6.448, 24.519], [2.343, 3.968, 22.758], [6.663, -0.307, 16.644], [5.673, 6.669, 16.583], [4.011, 10.372, 20.965], [5.82, 0.591, 20.363], [0.594, 3.638, 24.573], [8.251, 1.882, 16.518], [5.842, 7.743, 24.15], [0.591, 10.331, 23.044], [8.538, 10.288, 17.532], [7.59, 3.638, 24.575], [10.614, 6.947, 16.567], [0.591, 8.891, 24.573], [9.34, 1.244, 22.563], [2.471, 0.712, 18.814], [3.253, 2.644, 18.618], [8.211, 6.196, 15.768], [5.108, 2.449, 19.983], [9.328, 4.532, 19.935], [9.416, 7.891, 20.523], [9.341, 7.744, 24.15], [9.343, 6.495, 22.566], [4.093, 6.448, 24.522], [5.841, 2.492, 24.149], [5.839, 1.243, 22.563], [0.591, 1.198, 24.516], [9.439, 0.829, 20.436], [7.59, 8.889, 24.574], [3.557, 7.81, 20.315], [5.84, 6.491, 22.566], [7.565, 7.918, 21.093], [9.342, 2.492, 24.149], [2.341, 7.745, 24.154], [10.162, 8.907, 13.328], [8.981, 6.497, 19.135], [0.592, 5.083, 23.051], [5.843, 9.214, 22.758], [4.093, 5.081, 23.048], [7.592, 1.196, 24.52], [1.33, 0.284, 17.109], [7.592, 5.08, 23.048], [2.34, 6.495, 22.569], [2.342, 2.492, 24.146], [7.593, 10.33, 23.046], [4.092, 3.638, 24.574], [2.761, 6.515, 12.511], [9.584, 4.07, 14.776], [10.256, 1.22, 17.973], [1.448, 9.052, 18.176], [4.939, 3.889, 18.067], [9.185, 9.544, 19.309], [3.788, 8.762, 17.194], [10.305, 2.973, 16.443], [5.407, 5.616, 14.174], [1.532, 4.075, 14.707], [9.224, 8.079, 15.205], [4.428, 3.197, 14.83], [4.769, 10.021, 16.088], [1.955, 7.397, 16.854], [1.412, 7.994, 13.112], [2.884, 0.507, 15.615], [2.034, 2.607, 16.955], [4.116, 4.383, 11.594], [0.484, 1.615, 15.271], [7.464, 6.333, 17.505], [5.56, 0.499, 14.461], [7.457, 4.111, 18.527], [8.859, 9.65, 11.704], [0.988, 7.802, 20.503], [6.514, 2.575, 17.396], [0.217, 6.352, 13.88], [4.88, 8.296, 14.738], [10.015, 9.793, 16.297], [4.788, 1.376, 17.358]]}, "run_times": ["melt and quench of 2 cells with the learned potential PET-MAD, 64 runs (173 atoms): 2,969 to 5,810 s each on 4 vCPUs (AMD EPYC, Intel Xeon).", "r²SCAN relaxation in VASP, 127 runs (173 atoms): 1,730 to 6,597 s each on 16 vCPUs (AMD EPYC, Intel Xeon).", "HSE06 single point in VASP, 4 runs (173 atoms): 1,782 to 3,195 s each on 16 vCPUs (AMD EPYC, Intel Xeon).", "r²SCAN relaxation in VASP, with no result as it passed its time limit: 24,004 s on 16 vCPUs (Intel Xeon)."]}